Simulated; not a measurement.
{"fragment": "cyclo[CH(SiCl2)CHCHCHCH]", "formula": "SiC5H5Cl2", "face": "ScSi(010)", "about": "Part of a network of reactions for the thermal atomic layer deposition of ScSi on itself. The slab was cut from the crystal at rev-vdW-DF2's lattice (a = 3.975, b = 9.870, c = 3.658 Å), and is 7.6 Å thick, with its lowest 50% of atoms held and Sc and Si outermost. In rev-vdW-DF2 it had the lowest surface energy of 26 endings of 9 low-index faces that aren't polar, each in its smallest cell, at chemical potentials midway between those of the film's equilibria with its two neighbouring solids. In rev-vdW-DF2's tests of this slab with Cl, CO and an adatom, a finer k-mesh than the energies' moved an energy of adsorption by up to 0.01 eV (0.6%), a wider cell (where the site was the same) by 0.007 eV (0.3%), and more held layers by 0.02 eV (1.1%), where the percentages are of those energies' mean size. Its low work function can bring the program's warning of density in the vacuum, but 7.5 Å more vacuum moved the energies of HN(CH₃)₂, CH₃ and Br by at most 0.001 eV (0.1% of their binding).", "method": "Plane-wave PAW DFT. rev-vdW-DF2 made the structures and vibrations, from starts that learned potentials proposed, and r²SCAN+rVV10, optB88-vdW and RPBE are single points on those structures. optB88-vdW is close kin to rev-vdW-DF2, so their agreement shows little, and RPBE has no dispersion, so it binds large fragments too weakly. A star marks what is adsorbed. Each fragment is alone in its cell on a clean face, where a film that grows is crowded and rough. Energies are electronic, with no zero-point energy unless they say so. The slab is Sc32Si32, with its lowest 32 atoms held, in a cell of 1.16 nm² by 25 Å, with a dipole correction. Its k-mesh is 2×2 shifted for structures and 3×3 for energies, which are extrapolated from a Gaussian smearing of 0.2 eV. Each energy had a search for lower electronic states. rev-vdW-DF2's also tested for a magnet, and the other methods have spin only where it found one. Free molecules and solids were relaxed in rev-vdW-DF2 too, in cells and meshes of their own, and each method has one cutoff for them and the slab. Atoms count as bonded within 1.22 times the sum of their covalent radii plus 0.1 Å, and hollows of different stacking aren't told apart. Wavenumbers are with the slab held still, so by the reduced mass the stretch of a bond to one of its atoms is too low, by up to about half where that atom is much the lighter.", "search": "The learned potential PET-MAD relaxed 112 starts, which were made by docking it at random sites. It then tried 96 changes to the lowest. Another learned potential relaxed 144 more starts. DFT relaxed 5 of the proposed structures.", "known_errors": ["Against 9 binding energies of H, O and small molecules on Ru, Rh and Ir, derived from measurements, the mean absolute error was 0.33 eV (29% of the mean size) in rev-vdW-DF2, 0.49 (43%) in r²SCAN+rVV10, 0.33 (29%) in optB88-vdW and 0.29 (25%) in RPBE. In rev-vdW-DF2, all of them were too strong. RPBE's error is mostly that of NH₃ and two alkanes, which it binds too weakly or not at all. In rev-vdW-DF2, 7 differences between them of over 0.2 eV (0.61 on average) were 25% off, and 100% had the right sign. So rev-vdW-DF2 missed our pass mark (0.2 eV and 25%, with differences under 50% off and 85% right in sign). Trends between faces are barely tested. No measured case had a halogen, a precursor or a large ligand, or was on Mo or a compound.", "A random 75 early fragments were searched again, about three times as hard and from another seed. In rev-vdW-DF2 that found a state over 0.1 eV lower (3% of a mean formation energy) in 6 of them, by at most 0.8 eV. The larger ones among them had had about 50 to 65 starts on PET-MAD, where later ones have 112."], "first_starts_that_became_something_else_on_PET-MAD": {"cyclo[CH(Si)CHCHCHCH]* + 2 Cl*": 52, "[Cl][Si]1[CH]2[CH][CH][CH][CH]21* + Cl*": 6, "(Cp)* + 2 Cl* + Si*": 6, "cyclo[CH(SiCl)CHCHCHCH]* + Cl*": 2, "others": 1}, "formation_energy_eV": {"reaction": "2 HCl(g) + SiH4(g) + 5 CH4(g) → cyclo[CH(SiCl2)CHCHCHCH]* + 10.5 H2(g)", "rev-vdW-DF2": 1.77, "r²SCAN+rVV10": 2.46, "optB88-vdW": 1.54, "RPBE": 4.03, "range": "2.49 eV, 102% of their mean size (0.92 eV without RPBE)", "signs": "agree"}, "in_rev-vdW-DF2": {"bonded": "Cl to 1 Sc; Si to 1 Sc; C to 1 Sc (×2)", "bonds_to_the_slab_Å": {"Cl1–Sc(s)": [2.57], "Si2–Sc(s)": [2.74], "C8–Sc(s)": [2.71], "C10–Sc(s)": [2.63]}, "own_bonds_Å": {"Cl1–Si2": 2.3, "Si2–Cl3": 2.16, "Si2–C4": 1.96, "C4–C6": 1.49, "C6–C8": 1.37, "C8–C10": 1.46, "C4–C12": 1.49, "C10–C12": 1.38}, "bader_charge_e": -1.03, "bader_charges_e": {"Cl1": -0.75, "Si2": 1.31, "Cl3": -0.76, "C4": -0.56, "C6": -0.12, "C8": -0.14, "C10": -0.16, "C12": -0.09}, "work_function_eV": {"clean": 2.93, "with_it": 3.67}, "d_band_centre_of_the_bonded_atoms_when_clean_eV": 1.38, "largest_move_of_a_slab_atom_Å": 0.11, "wavenumbers_cm-1": "38 53 62 65 93 122 133 156 178 187 211 238 316 380 411 558 641 687 731 804 805 852 864 915 945 981 1006 1055 1085 1169 1256 1352 1421 1483 2895 3020 3071 3107 3119", "poses_and_their_eV_above_it_on_the_structures_mesh": [["Cl to 1 Sc; Si to 1 Sc; C to 1 Sc (×2)", 0.0], ["Cl to 1 Sc; Si to 1 Sc; Cl to 2 Sc", 0.09], ["Cl to 1 Sc (×2); C to 1 Sc (×5); H to 1 Sc", 0.1], ["Cl to 1 Sc; Si to 1 Sc; C to 1 Sc", 0.21], ["Cl to 1 Sc (×2); C to 1 Sc (×2)", 0.35]], "structure_Å": "Cl1 0.00 0.00 2.66; Si2 0.90 2.10 2.39; Cl3 2.19 2.09 4.12; C4 -0.66 3.02 3.16; H5 -0.46 2.80 4.23; C6 -0.66 4.49 2.91; H7 0.19 5.14 3.13; C8 -1.91 4.88 2.53; H9 -2.25 5.91 2.37; C10 -2.78 3.71 2.48; H11 -3.87 3.75 2.32; C12 -2.04 2.60 2.82; H13 -2.42 1.59 2.95; Sc(s) -0.27 -0.06 0.10; Sc(s) 2.18 2.62 0.03; Sc(s) -0.76 5.30 0.10; Sc(s) -3.17 2.68 0.09"}, "run_times": ["a search for a fragment's poses with the learned potential PET-MAD (77 atoms): 945 s on 16 vCPUs (AMD EPYC).", "relaxations with a learned potential, and not DFT (77 atoms): 18 s on one shared H100.", "rev-vdW-DF2 relaxation of a slab, 6 runs (64 to 77 atoms): 66 to 874 s each on 16 vCPUs (AMD EPYC, Intel Xeon).", "rev-vdW-DF2 single point on a slab, with a search for lower electronic states, 4 runs (64 to 77 atoms): 26 to 696 s each on 16 vCPUs (AMD EPYC, Intel Xeon).", "r²SCAN+rVV10 single point on a slab, with a search for lower electronic states, 2 runs (64 to 77 atoms): 99 to 191 s each on 16 vCPUs (AMD EPYC, Intel Xeon).", "optB88-vdW single point on a slab, with a search for lower electronic states, 2 runs (64 to 77 atoms): 34 to 88 s each on 16 vCPUs (AMD EPYC, Intel Xeon).", "RPBE single point on a slab, with a search for lower electronic states, 2 runs (64 to 77 atoms): 48 to 91 s each on 16 vCPUs (Intel Xeon).", "rev-vdW-DF2 force constants of an adsorbate by finite differences in the DFT code, 3 runs (77 atoms): 336 to 402 s each on 16 vCPUs (AMD EPYC)."]}